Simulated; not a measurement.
{"material": "amorphous SiO₂/largely crystalline HfO₂ with an oxide layer of 75% Al and 25% Sr", "family": "dipole layers between amorphous silica and largely crystalline hafnia", "design": {"dopant": "Al", "codopant": "Sr", "share": 25}, "added_cations_1e14_per_cm2": {"Al": 5.44, "Sr": 1.81}, "method": "Learned potentials made this structure. NEP89 quenched the two films, and PET-MAD relaxed them, and then, with every mass set to 25 u, melted the middle of the stack at 5000 K, held it at 3200 K for 4.5 ps, cooled it to 1400 K in 9 ps and then to 100 K, and relaxed it. r²SCAN at 500 eV (PAW, Γ point, dipole correction) then relaxed it for up to 12 steps, towards 0.12 eV/Å. Atoms tagged 0 stayed where the potentials put them, and those tagged 2 moved as one body. The undoped stacks' and crystalline oxides' values were calculated beforehand in the DFT code, with the same PAW files. A threshold shift is the vacuum step of a blank, which is the same stack with a layer of HfO₂, less this stack's.", "check_against_measurements": "This method missed its check: for six elements, differences between mean shifts were 0.32 V off, where 0.25 was allowed and predicting no change gives 0.44. That supports a large change's direction, and not its size. The other quantities are unchecked. Measured with Al alone, in other stacks: +40 mV for each 10¹⁴/cm² (Suarez-Segovia et al., IEEE Electron Device Letters), and +0.12 V for 0.56 nm of its oxide (Zheng et al., IEEE Transactions on Electron Devices, 2022). Measured with Sr alone, in other stacks: the most negative of five caps of unknown dose (Kirsch et al., Applied Physics Letters, 2008), whose shifts were 0.25 to 0.6 V in size (Sivasubramani et al., VLSI Symposium 2007).", "limits": "There is no silicon channel, gate metal or fixed charge, and the layer was put at the interface by hand. The potentials have no explicit long-range electrostatics. PET-MAD's energies favour large dipoles more than r²SCAN's do, so it probably exaggerates differences between layers. The slab's free faces can set its gap. The melt's height is fixed by an assumed volume for each oxide, which the added thickness mostly repeats.", "note": "This is one small glass. Its step scatters from glass to glass by 0.6 to 1.2 V, depending on the layer, so only the mean of many is a prediction. A state's shares are as the DFT code divides it among the atoms, and another division would give other shares.", "zero_of_the_shifts": "The blank only adds HfO₂ to HfO₂, which should shift nothing, yet its vacuum step lies 0.26 ± 0.05 V from that of the stack with no layer, for an unknown cause. So the zero of these shifts is unsure by about that much, and those from the blank were mostly more negative than the measured ones. This layer's mean shift is negative from the blank and positive from the stack with no layer, so the calculation doesn't show which way it moves a threshold.", "threshold_shift_of_all_cells_V": {"mean": -0.218, "standard_error": 0.081, "cells": 128, "mean_from_the_stack_with_no_layer": 0.046}, "r2SCAN": {"vacuum_step_hafnia_less_silica_eV": -0.874, "slab_gap_eV": 4.158, "highest_filled_state_shares": {"O": 0.94, "Si": 0.0, "Hf": 0.06, "Al": 0.0, "Sr": 0.0}, "lowest_empty_state_shares": {"O": 0.42, "Si": 0.01, "Hf": 0.56, "Al": 0.01, "Sr": 0.0}, "threshold_shift_V": -0.988, "largest_force_left_eV_per_angstrom": 0.106, "dopants": {"Al": {"effective_coordination_number": 3.88, "oxygen_bond_angstrom": 1.767, "share_of_its_oxygens_on_Si": 0.42, "share_of_its_oxygens_on_Hf": 0.58}, "Sr": {"effective_coordination_number": 4.99, "oxygen_bond_angstrom": 2.639, "share_of_its_oxygens_on_Si": 0.75, "share_of_its_oxygens_on_Hf": 0.17}}, "Si_O_Si_bridges": 43, "oxygens_on_one_Si": 10, "O_O_bonds": 0}, "structure_from_the_learned_potentials": {"cell_angstrom": [10.5, 10.5, 28.0], "elements": "O O O O Si O Si O O O O O Si O O Si Si Si O Si Si O O O Si O Si O O Si O O O Si O O O O O Si Si O O Si O O O O O Si Si O O O O O O Si Si O Si O O O Si Si O O Si O O Si O Hf Hf O O O O O O O O O O O O Hf O O Hf Hf O O O Hf Hf O O Hf O Hf Hf O Hf Hf Hf Hf O O Hf O Hf O O O O O O O O O O Hf O O O O Hf Hf Hf Hf O O O O Hf O Hf O O Hf O O Al Al O O O O Sr Al O O O O O Al Al Al O Sr O", "tags": "0100111100100001010001101111000100100000111011001000101111110001101011012121122222111221122212221112111211211122221211112111212221121222222121111111111111111111111", "positions_angstrom": [[7.958, 3.794, 7.389], [6.243, 8.824, 9.874], [5.118, 6.359, 5.089], [9.864, 5.05, 5.838], [2.86, 9.779, 9.293], [0.849, 2.904, 9.518], [4.452, 3.586, 9.993], [5.427, 0.052, 11.811], [9.252, 0.925, 7.54], [0.346, 1.408, 5.407], [4.609, 2.097, 10.515], [6.62, 9.999, 7.403], [1.799, 3.466, 8.351], [5.679, 4.941, 7.177], [5.818, 0.955, 5.23], [1.515, 7.668, 10.902], [1.825, 1.175, 6.085], [5.993, 9.026, 11.512], [1.164, 7.209, 6.296], [4.845, 2.131, 5.78], [5.746, 4.946, 5.545], [5.998, 3.923, 9.441], [6.992, 7.699, 14.899], [1.703, 10.051, 6.09], [0.974, 1.366, 10.024], [4.968, 7.983, 12.107], [0.05, 9.122, 13.062], [2.842, 5.871, 13.301], [5.318, 7.782, 7.418], [0.31, 5.913, 6.87], [3.46, 8.271, 5.744], [1.486, 4.091, 11.975], [8.858, 8.914, 8.569], [5.643, 9.071, 8.352], [2.549, 8.91, 10.674], [2.117, 8.838, 8.169], [7.311, 4.863, 5.08], [4.976, 3.59, 5.028], [1.847, 2.175, 7.373], [2.095, 8.552, 6.57], [9.323, 7.435, 9.191], [1.038, 7.828, 12.578], [8.435, 0.629, 10.124], [9.296, 1.217, 5.91], [9.425, 8.546, 14.072], [3.299, 3.787, 8.892], [4.357, 10.012, 8.67], [9.771, 6.56, 7.895], [8.262, 6.697, 10.082], [6.4, 3.652, 7.861], [5.002, 7.804, 5.818], [8.697, 2.614, 5.334], [0.215, 7.716, 10.02], [8.28, 0.032, 5.361], [0.261, 0.123, 9.269], [6.25, 2.664, 12.484], [4.145, 4.584, 11.262], [9.212, 10.459, 8.824], [5.091, 1.645, 11.996], [10.189, 5.773, 17.083], [6.719, 10.214, 5.765], [3.318, 1.574, 5.507], [5.481, 2.404, 7.29], [8.497, 1.164, 12.835], [9.258, 0.646, 11.55], [8.514, 4.124, 5.892], [2.479, 0.781, 9.832], [6.064, 8.851, 5.141], [7.786, 8.846, 14.092], [7.315, 8.97, 12.541], [1.253, 4.799, 7.602], [2.703, 5.142, 11.875], [6.387, 2.272, 21.148], [9.048, 9.219, 18.867], [7.852, 2.27, 22.541], [9.84, 8.832, 17.047], [10.306, 7.553, 19.26], [1.134, 5.773, 21.151], [1.134, 9.277, 21.148], [1.137, 2.276, 21.158], [9.11, 9.286, 20.95], [3.898, 7.526, 22.907], [5.323, 0.397, 19.362], [2.347, 6.26, 18.096], [0.063, 5.34, 14.115], [6.704, 4.018, 22.97], [3.861, 9.287, 20.951], [6.627, 7.184, 16.812], [2.553, 2.631, 17.816], [3.896, 4.024, 22.918], [5.274, 7.521, 21.441], [7.857, 5.77, 22.54], [10.277, 4.04, 19.37], [1.459, 7.525, 22.96], [9.112, 2.274, 20.958], [5.268, 0.523, 21.44], [6.255, 3.89, 16.41], [5.224, 0.606, 14.9], [0.165, 0.639, 16.093], [0.018, 0.526, 21.443], [2.684, 0.538, 19.263], [1.03, 7.492, 17.252], [3.952, 9.452, 18.772], [6.71, 7.521, 22.966], [1.949, 0.814, 17.34], [6.04, 0.306, 16.641], [7.857, 9.274, 22.537], [4.162, 2.088, 18.817], [2.211, 9.121, 17.653], [10.092, 0.531, 19.214], [2.606, 5.773, 22.537], [6.384, 9.272, 21.151], [2.605, 2.274, 22.545], [9.144, 4.025, 22.914], [0.031, 2.788, 14.239], [1.453, 0.523, 22.969], [9.724, 2.934, 16.972], [1.556, 7.508, 15.358], [4.814, 7.56, 19.312], [7.786, 10.132, 15.153], [9.144, 0.522, 22.915], [7.81, 7.434, 18.431], [4.814, 3.99, 19.303], [9.035, 5.669, 18.756], [6.701, 0.523, 22.966], [4.781, 3.462, 15.258], [3.895, 0.526, 22.914], [1.456, 4.027, 22.972], [0.022, 7.526, 21.438], [9.132, 2.518, 18.789], [4.046, 5.796, 18.806], [0.02, 4.022, 21.446], [4.025, 0.484, 17.227], [9.111, 5.776, 20.954], [9.149, 7.527, 22.907], [3.864, 5.77, 20.954], [2.606, 9.277, 22.535], [3.862, 2.278, 20.959], [5.269, 4.019, 21.445], [5.566, 8.904, 17.166], [6.385, 5.769, 21.155], [9.456, 4.355, 15.67], [8.039, 0.168, 17.631], [8.778, 3.99, 12.482], [4.066, 1.968, 14.716], [1.388, 6.488, 14.012], [2.47, 1.41, 15.295], [9.806, 9.62, 11.739], [2.265, 6.273, 10.77], [7.806, 4.048, 18.648], [3.61, 9.54, 13.469], [9.174, 10.274, 16.267], [7.767, 5.43, 16.334], [1.008, 10.27, 13.642], [5.967, 2.213, 17.453], [5.299, 5.712, 17.125], [3.812, 1.698, 12.985], [0.008, 3.945, 12.892], [7.814, 2.715, 13.273], [0.856, 1.292, 14.595], [7.705, 3.266, 14.995], [6.943, 5.459, 11.427], [0.172, 1.508, 11.438]]}, "structure_after_r2SCAN": {"cell_angstrom": [10.5, 10.5, 28.0], "elements": "O O O O Si O Si O O O O O Si O O Si Si Si O Si Si O O O Si O Si O O Si O O O Si O O O O O Si Si O O Si O O O O O Si Si O O O O O O Si Si O Si O O O Si Si O O Si O O Si O Hf Hf O O O O O O O O O O O O Hf O O Hf Hf O O O Hf Hf O O Hf O Hf Hf O Hf Hf Hf Hf O O Hf O Hf O O O O O O O O O O Hf O O O O Hf Hf Hf Hf O O O O Hf O Hf O O Hf O O Al Al O O O O Sr Al O O O O O Al Al Al O Sr O", "tags": "0100111100100001010001101111000100100000111011001000101111110001101011012121122222111221122212221112111211211122221211112111212221121222222121111111111111111111111", "positions_angstrom": [[7.958, 3.794, 7.389], [6.278, 8.736, 9.814], [5.118, 6.359, 5.089], [9.864, 5.05, 5.838], [2.881, 9.731, 9.312], [0.84, 2.869, 9.496], [4.504, 3.446, 9.98], [5.485, -0.15, 11.76], [9.252, 0.925, 7.54], [0.346, 1.408, 5.407], [4.651, 1.949, 10.487], [6.62, 9.999, 7.403], [1.799, 3.466, 8.351], [5.679, 4.941, 7.177], [5.818, 0.955, 5.23], [1.612, 7.499, 10.784], [1.825, 1.175, 6.085], [6.067, 8.843, 11.453], [1.164, 7.209, 6.296], [4.845, 2.131, 5.78], [5.746, 4.946, 5.545], [6.036, 3.836, 9.439], [7.263, 7.184, 14.689], [1.703, 10.051, 6.09], [0.984, 1.339, 10.024], [5.099, 7.731, 12.023], [0.168, 8.926, 12.895], [2.928, 5.743, 13.163], [5.318, 7.782, 7.418], [0.31, 5.913, 6.87], [3.46, 8.271, 5.744], [1.645, 3.863, 11.852], [8.858, 8.914, 8.569], [5.643, 9.071, 8.352], [2.659, 8.749, 10.626], [2.117, 8.838, 8.169], [7.311, 4.863, 5.08], [4.976, 3.59, 5.028], [1.847, 2.175, 7.373], [2.095, 8.552, 6.57], [9.35, 7.436, 9.196], [1.106, 7.609, 12.425], [8.447, 0.586, 10.133], [9.296, 1.217, 5.91], [9.574, 8.297, 13.903], [3.312, 3.707, 8.916], [4.357, 10.012, 8.67], [9.771, 6.56, 7.895], [8.328, 6.702, 10.138], [6.4, 3.652, 7.861], [5.002, 7.804, 5.818], [8.697, 2.614, 5.334], [0.311, 7.662, 9.918], [8.28, 0.032, 5.361], [0.27, 0.122, 9.239], [6.318, 2.448, 12.418], [4.263, 4.459, 11.236], [9.217, 10.454, 8.817], [5.139, 1.443, 11.959], [10.515, 5.245, 16.884], [6.719, 10.214, 5.765], [3.318, 1.574, 5.507], [5.481, 2.404, 7.29], [8.55, 0.913, 12.872], [9.295, 0.52, 11.54], [8.514, 4.124, 5.892], [2.47, 0.702, 9.905], [6.064, 8.851, 5.141], [7.92, 8.458, 13.95], [7.416, 8.725, 12.436], [1.253, 4.799, 7.602], [2.792, 4.981, 11.765], [6.663, 1.709, 20.906], [9.26, 8.662, 18.659], [8.128, 1.706, 22.299], [9.981, 8.287, 16.811], [10.553, 7.005, 19.013], [1.41, 5.209, 20.909], [1.41, 8.713, 20.906], [1.413, 1.712, 20.916], [9.386, 8.722, 20.708], [4.174, 6.963, 22.665], [5.566, -0.183, 19.122], [2.617, 5.79, 17.84], [0.185, 5.03, 13.929], [6.98, 3.454, 22.728], [4.137, 8.723, 20.71], [6.88, 6.734, 16.655], [2.671, 2.097, 17.773], [4.172, 3.461, 22.676], [5.55, 6.957, 21.2], [8.132, 5.206, 22.298], [10.458, 3.493, 19.124], [1.735, 6.962, 22.718], [9.388, 1.71, 20.717], [5.544, -0.041, 21.198], [6.524, 3.425, 16.492], [5.353, 0.177, 14.774], [0.293, 0.169, 15.929], [0.294, -0.038, 21.201], [2.932, -0.021, 19.153], [1.237, 7.0, 17.085], [4.153, 8.898, 18.571], [6.985, 6.957, 22.724], [2.035, 0.287, 17.31], [6.204, -0.193, 16.505], [8.132, 8.711, 22.295], [4.361, 1.537, 18.611], [2.366, 8.631, 17.532], [10.454, -0.007, 18.93], [2.882, 5.209, 22.295], [6.66, 8.708, 20.91], [2.881, 1.71, 22.303], [9.42, 3.461, 22.672], [0.26, 2.484, 14.13], [1.728, -0.041, 22.727], [9.885, 2.46, 16.76], [1.694, 7.257, 15.185], [5.071, 7.012, 19.092], [7.868, 9.67, 15.075], [9.419, -0.042, 22.673], [8.014, 6.974, 18.312], [5.078, 3.454, 19.012], [9.238, 5.109, 18.48], [6.977, -0.041, 22.724], [4.972, 2.985, 15.404], [4.17, -0.038, 22.672], [1.732, 3.463, 22.73], [0.297, 6.962, 21.196], [9.326, 1.949, 18.56], [4.279, 5.273, 18.586], [0.296, 3.458, 21.204], [4.175, -0.025, 17.069], [9.387, 5.212, 20.712], [9.424, 6.963, 22.665], [4.14, 5.207, 20.712], [2.881, 8.714, 22.293], [4.137, 1.714, 20.718], [5.544, 3.455, 21.203], [5.731, 8.378, 16.95], [6.661, 5.205, 20.913], [9.707, 3.924, 15.493], [8.258, -0.336, 17.516], [8.897, 3.694, 12.39], [4.216, 1.571, 14.732], [1.429, 6.245, 13.859], [2.616, 0.98, 15.269], [9.895, 9.506, 11.62], [2.319, 6.081, 10.623], [7.963, 3.46, 18.454], [3.685, 9.182, 13.469], [9.336, 9.769, 16.102], [8.101, 5.011, 16.444], [1.168, 10.036, 13.456], [6.242, 1.641, 17.344], [5.566, 5.277, 16.952], [3.9, 1.478, 12.988], [0.148, 3.589, 12.721], [7.872, 2.493, 13.194], [1.031, 0.962, 14.536], [7.845, 3.016, 14.905], [6.999, 5.402, 11.479], [0.162, 1.477, 11.437]]}, "run_times": ["melt and quench of 2 cells with the learned potential PET-MAD, 64 runs (163 atoms): 3,071 to 5,896 s each on 4 vCPUs (AMD EPYC, Intel Xeon).", "r²SCAN relaxation, 128 runs (163 atoms): 116 to 960 s each on 16 vCPUs (AMD EPYC, Intel Xeon).", "HSE06 single point, 4 runs (163 atoms): 497 to 855 s each on 16 vCPUs (AMD EPYC, Intel Xeon)."]}